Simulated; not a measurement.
{"formula": "Zn2GeSe4", "space_group": "I-42m", "property": "band gap", "method": {"name": "HSE06, without phonons or spin–orbit coupling, but for the values that name the coupling", "program": "dft", "known_error": "In our tests on 150 semiconductors to which it gave 1 to 4 eV, HSE06 missed the measured gap by 0.3 eV on average, and was up to about 1 eV too narrow in ionic ones."}, "notes": ["The change that spin–orbit coupling makes to the gap is from HSE06 made self-consistent with it.", "In our tests on 16 gaps under 4 eV, HSE06 with the coupling was 0.2 eV narrower than measured on average, and it can be 1 eV narrower in an ionic crystal."], "values": {"band_gap_eV": 2.53, "gap_type": "direct", "valence_top_at": "Γ", "conduction_bottom_at": "Γ", "least_direct_gap_eV": 2.53, "band_gap_with_spin_orbit_eV": 2.4, "least_direct_gap_with_spin_orbit_eV": 2.4}, "structure": {"cell": {"a": 5.699, "c": 10.571}, "sites": [["Zn", "4d", 0, 0.5, 0.25], ["Ge", "2a", 0, 0, 0], ["Se", "8i", 0.2484, 0.2484, 0.3833]], "relaxed_in": "r²SCAN", "starting_structure": "a calculated one from the Materials Project"}, "ground_state": {"method": "r²SCAN", "program": "dft", "energy_above_hull_meV_per_atom": 10, "band_gap_eV": 2.0, "magnetic_order": "none"}, "run_times": {"this_property": ["HSE06 single point with band energies (7 atoms, 75 k-points, bands at 5 k-points): 31 s on 16 vCPUs (AMD EPYC).", "r²SCAN+SOC single point with band energies (7 atoms, 32 k-points, with a search for the band edges over many further k-points): 15 s on 16 vCPUs (AMD EPYC).", "HSE06+SOC single point with band energies (7 atoms, 75 k-points, bands at 1 k-point): 2.7 min on 16 vCPUs (AMD EPYC).", "Together these used 56 vCPU-minutes."]}}